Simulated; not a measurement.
{"formula": "LuWO4Cl", "space_group": "P-1", "property": "Seebeck coefficient against doping and temperature", "of": {"carriers": "holes"}, "method": {"name": "Boltzmann equation at a constant relaxation time, on r²SCAN's bands with spin–orbit coupling", "program": "The DFT code and BoltzTraP2 26.3.1", "known_error": "In our only tests with gaps over 1 eV in r²SCAN, on three oxides and TiCoSb, whose gaps reach 2.2 eV, it fell short of all 14 measured coefficients, typically by a third."}, "notes": ["BoltzTraP2 interpolated the bands from 360 k-points that symmetry leaves distinct, and misses further points near the edges by about 2 meV.", "Each mass is that of one parabolic band with as many holes and the same conductivity or Seebeck coefficient.", "While one sign of carrier conducts, the coefficient depends on how the relaxation time changes with energy, and not on its length. The second set of values has scattering in proportion to the density of states, which in doped crystals missed measurements by more, nearly always falling short, and sometimes had the wrong sign.", "The highest power factor is sought among the dopings of 10¹⁷ to 10²¹ per cm³ that give the coefficient the carriers' own sign, and leave the Fermi level within 0.5 eV of the gap.", "Doping only moves the Fermi level in the static crystal's bands, which is crude at 10²¹ per cm³. Phonon drag and polarons are left out, and whether the crystal can be so doped or so heated isn't calculated.", "The remaining notes are on the crystal's structure and ground state.", "In a wide-gap oxide of Ti, V, Nb, Ta, Mo or W, the gap in r²SCAN is typically 0 to 15% below the measured edge of absorption, by our tests."], "caution": "Some of these results are doubtful; see the notes after them.", "values": {"net_doping_per_cm3": [1e+18, 1e+19, 1e+20, 1e+21], "seebeck_coefficient_microvolt_per_K": {"300 K": [704, 506, 309, 114], "600 K": [749, 550, 352, 147], "900 K": [772, 573, 375, 172]}, "seebeck_coefficient_with_scattering_by_density_of_states_microvolt_per_K": {"300 K": [668, 470, 283, 133], "600 K": [748, 549, 351, 150], "900 K": [764, 566, 367, 161]}, "seebeck_coefficient_by_axis_microvolt_per_K": {"best conducting": {"300 K": [709, 510, 313, 115], "600 K": [748, 550, 350, 144], "900 K": [766, 567, 368, 163]}, "second": {"300 K": [625, 427, 231, 54], "600 K": [777, 580, 387, 250], "900 K": [893, 695, 499, 317]}, "third": {"300 K": [629, 431, 236, 62], "600 K": [757, 560, 365, 212], "900 K": [864, 667, 471, 294]}}, "conductivity_over_relaxation_time_1e18_per_ohm_m_s": {"300 K": [0.014, 0.14, 1.4, 13], "600 K": [0.013, 0.13, 1.2, 12], "900 K": [0.011, 0.11, 1.1, 9.8]}, "conductivity_over_relaxation_time_by_axis_1e18_per_ohm_m_s": {"best conducting": {"300 K": [0.04, 0.4, 4.0, 39], "600 K": [0.036, 0.36, 3.6, 34], "900 K": [0.03, 0.3, 3.0, 28]}, "second": {"300 K": [0.0015, 0.015, 0.14, 0.66], "600 K": [0.00095, 0.0095, 0.093, 0.83], "900 K": [0.0012, 0.012, 0.12, 1.3]}, "third": {"300 K": [0.0007, 0.007, 0.064, 0.34], "600 K": [0.00044, 0.0043, 0.042, 0.36], "900 K": [0.00048, 0.0048, 0.048, 0.49]}}, "fermi_level_below_the_valence_band_top_eV": {"300 K": [-0.14, -0.08, -0.02, 0.06], "600 K": [-0.34, -0.22, -0.1, 0.04], "900 K": [-0.56, -0.38, -0.2, 0.0]}, "conductivity_mass_in_electron_masses": {"300 K": [2.0, 2.0, 2.0, 2.1], "600 K": [2.2, 2.2, 2.3, 2.4], "900 K": [2.6, 2.6, 2.7, 2.9]}, "seebeck_mass_in_electron_masses": {"300 K": [5.1, 5.1, 5.1, 4.2], "600 K": [3.6, 3.6, 3.6, 3.0], "900 K": [2.9, 2.9, 2.8, 2.5]}, "highest_power_factor_over_relaxation_time_1e10_W_per_m_K2_s": {"300 K": 21, "600 K": 27, "900 K": 30}, "doping_at_that_power_factor_per_cm3": {"300 K": 5e+20, "600 K": 6e+20, "900 K": 8e+20}, "seebeck_coefficient_at_that_power_factor_microvolt_per_K": {"300 K": 174, "600 K": 190, "900 K": 193}, "gap_of_these_bands_eV": 3.84}, "structure": {"cell": {"a": 5.891, "b": 6.51, "c": 6.862, "alpha": 73.56, "beta": 76.96, "gamma": 70.64}, "sites": [["Lu", "2i", 0.2422, 0.2008, 0.3679], ["W", "2i", 0.3814, 0.3561, 0.7644], ["O", "2i", 0.0909, 0.5218, 0.701], ["O", "2i", 0.3594, 0.252, 0.0319], ["O", "2i", 0.4182, 0.4749, 0.3116], ["O", "2i", 0.4746, 0.1294, 0.6313], ["Cl", "2i", -0.0015, 0.0329, 0.7293]], "relaxed_in": "r²SCAN", "starting_structure": "a calculated one from the Materials Project"}, "ground_state": {"method": "r²SCAN", "program": "dft", "energy_above_hull_meV_per_atom": 0, "magnetic_order": "none"}, "notes_on_the_results": {"notes": ["The bands have a gap of 3.84 eV, against a gap of 3.87 eV without spin–orbit coupling.", "Within 0.3 eV of their top, the valence bands have maxima at the zone-boundary point k = (0, 0.5, 0) (one valley) and at Γ (one valley, 0.23 eV lower). Here k is in the reciprocal axes of the conventional cell. Valleys with a barrier of under 15 meV between them count as one.", "The values without an axis are for grains of all orientations side by side. In so low a symmetry the axes are the conductivity's principal ones, which are found anew at each doping and temperature. It can conduct under 5% as well along the second and along the third as it does at best, so the coefficient there is of little use."]}, "run_times": {"this_property": ["r²SCAN+SOC single point with band energies, 3 runs (14 atoms, 48 k-points): from 49 s (bands at 98 k-points) to 67 s (bands at 151 k-points) on 16 vCPUs (Intel Xeon), summing to 2.9 min.", "BoltzTraP2, band interpolation and Boltzmann transport (14 atoms, 12 bands, 360 irreducible k-points): 3 s on 4 vCPUs (AMD EPYC).", "BoltzTraP2, band interpolation and search for valleys (14 atoms, 12 bands, 360 irreducible k-points): 1 s on 4 vCPUs (AMD EPYC).", "Together these used 46 vCPU-minutes."]}}